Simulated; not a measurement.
{"formula": "Li6FeBr8", "space_group": "I4/mmm", "property": "refractive index and optical absorption", "method": {"name": "r²SCAN+U by independent particles, moved to HSE06's gap, without excitons, local fields, phonons or spin–orbit coupling", "program": "dft", "known_error": "We have no test on magnets, and in our tests on 54 other crystals with direct gaps over 1.2 eV, it missed the refractive index measured below the gap by 3% on average."}, "notes": ["In a magnet one shift for all transitions is crude, and those within an ion's own shell, which colour many such crystals, are missing.", "The onsets share the error of HSE06's gap. In our tests on 44 magnetic insulators of 3d metals, HSE06 missed the measured gap, mostly an edge of absorption, by 0.7 eV on average, and was usually too wide.", "The remaining notes are on the crystal's structure and ground state.", "In our tests on five chlorides and bromides, the gap in r²SCAN with a U was up to 1.5 eV too narrow.", "r²SCAN+U can choose the wrong magnetic order, or give one to a crystal that really has none.", "With a U, an order of the d orbitals can distort a crystal far more than it really does."], "caution": "Some of these results are doubtful; see the notes after them.", "values": {"refractive_index_at_long_wavelengths": 1.84, "electronic_permittivity": 3.37, "refractive_index_at_589_nm": 1.87, "abbe_number": 35, "onset_of_direct_absorption_at_1_per_μm_eV": 4.49, "onset_above_band_gap_eV": 0.62, "onset_of_direct_absorption_at_10_per_μm_eV": 6.24, "direct_absorption_at_589_nm_per_μm": 0, "efficiency_of_an_ideal_solar_cell_0.5_μm_thick_by_direct_absorption_percent": 0.0}, "structure": {"cell": {"a": 7.739, "c": 10.989}, "sites": [["Li", "4c", 0, 0.5, 0], ["Li", "8f", 0.25, 0.25, 0.25], ["Fe", "2a", 0, 0, 0], ["Br", "4d", 0, 0.5, 0.25], ["Br", "4e", 0, 0, 0.243], ["Br", "8h", 0.2417, 0.2417, 0]], "relaxed_in": "r²SCAN+U (U = 2.5 eV on Fe)", "starting_structure": "a calculated one, made by putting other elements into a structure from the Materials Project or the Crystallography Open Database and relaxing it with the learned potential PET-OMat"}, "ground_state": {"method": "r²SCAN+U", "program": "dft", "energy_above_hull_meV_per_atom": 5, "magnetic_order": "antiferromagnetic"}, "notes_on_the_results": {"notes": ["Every transition is moved up by 0.64 eV, which makes the least direct gap 3.88 eV, as in HSE06. That is also its band gap.", "The transition across r²SCAN+U's least direct gap is forbidden or nearly so: its Kane energy 2|p|²/m is under 0.01 eV. No transition at that point up to 3.0 eV higher has a mean Kane energy of 1 eV.", "Direct absorption that is under 1 per μm, but can still matter in a thick piece, begins at the least direct gap of 3.88 eV.", "Some polarisation reaches 1 per μm at 4.14 eV, but from 4.31 to 4.48 eV none does, and only at 4.58 eV do they all. By axis, it is first reached at 4.50 eV across c and 4.29 eV along c. In between, the strongest absorption falls back to 0.37 per μm, at 4.35 eV.", "Up to 11 eV, the mean ε₂, smoothed by 0.1 eV, has peaks of 8.0 at 9.2 eV and 7.2 at 10.2 eV.", "The order of its spins splits polarisations that the given structure makes alike, so the spread of the onsets is unsure, and the birefringence may owe something to that order.", "A weaker band lies below the main absorption, and the onset at 1 per μm may be either's.", "The remaining notes are on the crystal's structure and ground state.", "The crystal's structure is within 0.1 Å of space group Fm-3m.", "The crystal's relaxation began in space group Fm-3m with 15 atoms in the primitive cell, and didn't keep that symmetry.", "The spins lie 7.7 Å or more apart and hardly couple, so they would be paramagnetic at all but the lowest temperatures."]}, "run_times": {"this_property": ["HSE06 single point with band energies (30 atoms, 8 k-points, bands at 4 k-points, spin-polarised): 98 s on 16 vCPUs (Intel Xeon).", "r²SCAN+U single point with independent-particle optics (30 atoms, 64 k-points, 223 bands, k·p interpolation between the k-points, spin-polarised): 2.6 min on 16 vCPUs (Intel Xeon).", "r²SCAN+U single point with independent-particle optics (30 atoms, 64 k-points, 1 k-point for the optics, 67 empty bands, spin-polarised): 67 s on 16 vCPUs (Intel Xeon).", "Together these used 85 vCPU-minutes."]}}